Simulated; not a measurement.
{"property": "segregation of a dopant, solute or vacancy to a planar fault", "host": "Pt", "host_structure": "fcc", "fault": "intrinsic stacking fault on (1 1 1)", "guest": "W on a site of Pt", "series": ["Guests on sites of Pt at the intrinsic stacking fault on (1 1 1) in fcc Pt"], "definition": "A segregation energy is that of the cell with the guest at a site, less that with it at the reference, 12.6 Å from the fault's middle. A negative one means that the fault binds the guest.", "method": "r²SCAN, with plane waves and PAW, in a fixed periodic cell of 132 sites, in which the faults lie 25 Å apart and the guest 9.7 Å from its images. The learned potential PET-MAD, which knows no charge, relaxed 15 starts, with the guest or its neighbours pushed off each site. r²SCAN relaxed every atom, from each ideal site, keeping each start's symmetry. The plane waves faded out smoothly about a cutoff of 570 eV, with Gaussian smearing of 0.2 eV, and energies are taken to zero width. It was relaxed on 4×4×1 k-points, and its energy is on 7×7×2. The DFT code's search for lower electronic states ran on each final structure, on the coarser mesh, and included magnetic ones. PBEsol and RPBE repeated the main sites as single points on r²SCAN's structures, at 330 and 330 eV. The structures were scaled by 0.994 for PBEsol and 1.013 for RPBE, which brings the pure host to that functional's own volume. There is no spin–orbit coupling, and no vibration or temperature. Neighbours are listed out to 3.40 Å, or to 1.22 times the nearest one's distance if that is more.", "known_errors": "No segregation energy has been checked directly. The changes that they imply in an intrinsic fault's energy missed their check against four measured alloys of Cu and Ag, with 5 to 10% of solute: all fell, as measured, but the median error was 75% (8 mJ/m²), and the three of Cu fell too far. Wider or longer cells, or denser k-meshes, moved the energies of ten substitutional solutes in nonmagnetic elemental metals by 0.005 eV (5%) on average, and at most by 0.02. Larger cells weren't tried in compounds. A search with three times the starts and no symmetry changed one of 13 cases drawn at random, none of them an interstitial, by over 0.01 eV. That was Ni in TiN, by 0.06, which can leave its site in several directions. A metal's expansion is an estimate, corrected by the finer mesh's stress and a guessed stiffness, and can differ by 0.05 Å from its relaxed structure's.", "segregation_energy_on_the_site_nearest_the_fault's_middle_eV": {"r2SCAN": -0.058, "PBEsol": -0.071, "RPBE": -0.055}, "agreement": "The methods agree on the sign. They span 0.016, or 26% of their mean size.", "sites": [{"height_ang": -1.17, "segregation_energy_eV": {"r2SCAN": -0.058, "PBEsol": -0.071, "RPBE": -0.055}, "r2SCAN": {"without_the_guest": {"stacking": "hexagonal", "neighbours_ang": "6 Pt at 2.787, 3 Pt at 2.806, 3 Pt at 2.832", "bader_charge_e": -0.01}, "neighbours_ang": "9 Pt at 2.747, 3 Pt at 2.751", "move_off_the_site_ang": 0.03, "bader_charge_e": 1.52, "segregation_on_the_coarser_mesh_eV": -0.018}}, {"height_ang": -3.46, "segregation_energy_eV": {"r2SCAN": -0.033, "PBEsol": -0.041, "RPBE": -0.034}, "r2SCAN": {"without_the_guest": {"stacking": "cubic", "neighbours_ang": "3 Pt at 2.781, 6 Pt at 2.787, 3 Pt at 2.806", "bader_charge_e": 0.01}, "neighbours_ang": "9 Pt at 2.739, 3 Pt at 2.747", "move_off_the_site_ang": 0.05, "bader_charge_e": 1.53, "segregation_on_the_coarser_mesh_eV": -0.034}}, {"height_ang": -5.73, "segregation_energy_eV": {"r2SCAN": -0.034}, "r2SCAN": {"without_the_guest": {"stacking": "cubic", "neighbours_ang": "6 Pt at 2.783, 6 Pt at 2.787", "bader_charge_e": 0.0}, "neighbours_ang": "3 Pt at 2.722, 9 Pt at 2.739", "move_off_the_site_ang": 0.01, "bader_charge_e": 1.53, "segregation_on_the_coarser_mesh_eV": -0.06}}, {"height_ang": -10.28, "segregation_energy_eV": {"r2SCAN": 0.009}, "r2SCAN": {"without_the_guest": {"stacking": "cubic", "neighbours_ang": "12 Pt at 2.787", "bader_charge_e": 0.0}, "neighbours_ang": "6 Pt at 2.731, 6 Pt at 2.741", "move_off_the_site_ang": 0.0, "bader_charge_e": 1.53, "segregation_on_the_coarser_mesh_eV": 0.009}}, {"height_ang": -12.56, "role": "the reference", "stands_at_eV": 0.0, "r2SCAN": {"without_the_guest": {"stacking": "cubic", "neighbours_ang": "12 Pt at 2.787", "bader_charge_e": 0.0}, "neighbours_ang": "6 Pt at 2.732, 6 Pt at 2.741", "move_off_the_site_ang": 0.0, "bader_charge_e": 1.53}}], "change_in_the_fault's_energy_for_each_percent_of_those_sites_mJ_per_m2": {"about": "It's an estimate for dilute guests spread at random, with no segregation. One part sums the energies on the 6 atomic planes of Pt nearest the fault, and is uncertain by about 1.3, from the reference alone. The other is from the fault's own stress, as each per cent changes the lattice by −0.002%, taken as alike along all axes.", "r2SCAN": -6.0, "its_parts": {"from_the_sites": -5.9, "from_the_lattice": -0.1}}, "relaxation_volume_at_the_reference_from_the_cell's_pressure_r2SCAN_ang3": -0.1, "clean_fault_r2SCAN": {"energy_mJ_per_m2": 336, "expansion_along_the_normal_ang": 0.08, "volume_for_each_site_ang3": 15.36}, "perfect_crystal_r2SCAN": {"space_group": "Fm-3m (225)", "unstrained_cell_to_which_the_indices_refer": {"a_ang": 3.942, "b_ang": 3.942, "c_ang": 3.942, "alpha": 90.0, "beta": 90.0, "gamma": 90.0}, "bulk_modulus_at_fixed_shape_and_sites_GPa": 271}, "structures_r2SCAN": {"about": "The atoms are those nearest the guest, in Å from it, with z along the fault's normal.", "cell_ang": [[8.361, -4.827, 0.0], [0.0, 9.655, 0.0], [0.0, 0.0, 25.116]], "at_a_height_of_-1.17_ang": ["W 0.000 0.000 0.000", "Pt 1.365 0.788 -2.246", "Pt 0.000 -1.576 -2.246", "Pt -1.365 0.788 -2.246", "Pt 1.364 2.385 -0.022", "Pt 2.747 -0.011 -0.022", "Pt -1.384 -2.374 -0.022", "Pt 1.384 -2.374 -0.022", "Pt -2.747 -0.011 -0.022", "Pt -1.364 2.385 -0.022", "Pt 1.383 0.798 2.241", "Pt 0.000 -1.597 2.241", "Pt -1.383 0.798 2.241", "Pt -2.807 -1.621 2.307", "Pt 2.807 -1.621 2.307", "Pt 0.000 3.242 2.307", "Pt -2.821 -1.629 -2.328", "Pt 2.821 -1.629 -2.328", "Pt 0.000 3.257 -2.328", "Pt 0.000 0.000 4.579", "Pt 4.167 2.406 -0.034", "Pt 0.000 -4.812 -0.034", "Pt -4.167 2.406 -0.034", "Pt -1.396 -0.806 -4.552", "Pt 0.000 1.611 -4.552", "Pt 1.396 -0.806 -4.552", "Pt 2.761 3.212 -2.327", "Pt 4.162 0.785 -2.327", "Pt -1.401 -3.997 -2.327", "Pt 1.401 -3.997 -2.327"], "at_the_reference": ["W 0.000 0.000 0.000", "Pt 1.368 0.790 -2.229", "Pt -1.368 -0.790 2.229", "Pt 1.368 -0.790 2.229", "Pt 0.000 -1.579 -2.229", "Pt 0.000 1.579 2.229", "Pt -1.368 0.790 -2.229", "Pt 1.370 2.374 0.000", "Pt 2.741 0.000 0.000", "Pt -1.370 -2.374 0.000", "Pt 1.370 -2.374 0.000", "Pt -2.741 0.000 0.000", "Pt -1.370 2.374 0.000", "Pt 2.820 1.628 2.285", "Pt -2.820 -1.628 -2.285", "Pt 0.000 -3.256 2.285", "Pt 2.820 -1.628 -2.285", "Pt -2.820 1.628 2.285", "Pt 0.000 3.256 -2.285", "Pt -4.163 -0.786 2.270", "Pt 2.762 3.212 -2.270", "Pt -2.762 -3.212 2.270", "Pt 4.163 0.786 -2.270", "Pt -1.401 -3.998 -2.270", "Pt 2.762 -3.212 2.270", "Pt 1.401 -3.998 -2.270", "Pt 4.163 -0.786 2.270", "Pt -4.163 0.786 -2.270", "Pt -1.401 3.998 2.270", "Pt -2.762 3.212 -2.270"]}, "run_times": ["r²SCAN relaxation of the perfect crystal, in the DFT code (1 atoms): 16 s on 8 vCPUs (AMD EPYC).", "r²SCAN relaxation of a fault, with single points of it and of the perfect crystal, in the DFT code (11 atoms): 445 s on 16 vCPUs (AMD EPYC).", "a search of a guest's sites and forms on the learned potential PET-MAD (132 atoms): 55 s on 16 vCPUs (AMD EPYC).", "r²SCAN runs of the wide cell without a guest, in the DFT code, 2 runs (132 atoms): 136 to 540 s each on 16 vCPUs (AMD EPYC, AMD EPYC 9755).", "r²SCAN relaxation and single point of a guest at one site, in the DFT code, 5 runs (132 atoms): 2,158 to 5,630 s each on 16 vCPUs (AMD EPYC, AMD EPYC 9755, Intel Xeon, Intel Xeon 6975P-C).", "PBEsol search for the perfect crystal's volume, in the DFT code (1 atoms): 5 s on 8 vCPUs (AMD EPYC).", "PBEsol single points on r²SCAN's structures, in the DFT code, 3 runs (132 atoms): 369 to 1,155 s each on 16 vCPUs (AMD EPYC, Intel Xeon, Intel Xeon 6975P-C).", "RPBE search for the perfect crystal's volume, in the DFT code (1 atoms): 5 s on 8 vCPUs (AMD EPYC).", "RPBE single points on r²SCAN's structures, in the DFT code, 3 runs (132 atoms): 377 to 2,344 s each on 16 vCPUs (AMD EPYC, AMD EPYC 9755, Intel Xeon)."]}